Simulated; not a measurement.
{"formula": "CoAl3O6", "space_group": "R3", "property": "Raman spectrum", "method": {"name": "harmonic modes at Γ, from force constants and Born charges by perturbation theory in r²SCAN+U, and Raman tensors by perturbation theory in r²SCAN, with Placzek's formula for a powder's areas at 532 nm and 300 K, off resonance", "program": "The DFT code, with our own scripts for the modes, their symmetries and their areas", "known_error": "In our tests on 40 insulators, half of 110 measured Raman lines were met within 1.4%, and nine in ten within 7%; the line of largest area was the one that is measured strongest in 8 of 10 crystals (whose spectra we took from memory), and no efficiency was set against a measured one."}, "notes": ["Strongest means of largest area. Widths aren't calculated, and a narrow line may stand taller.", "Only a few kinds of bond are examined in naming a mode's motion, so it may also stretch others.", "Stability away from Γ wasn't calculated.", "The remaining notes are on the crystal's structure and ground state.", "In a compound of low-spin Fe, Co or Ni without moments, the gap in r²SCAN+U can be too wide as well as too narrow."], "caution": "Some of these results are doubtful; see the notes after them.", "values": {"lines_allowed_by_symmetry": 18, "strongest_line_cm-1": 688, "strongest_line_percent_of_area": 19, "strongest_line_efficiency_1e-9_per_cm_per_sr": 130, "total_efficiency_1e-9_per_cm_per_sr": 690, "lines": [{"frequency_cm-1": 312, "symmetry": "A", "area_percent_of_strongest": 12, "kinetic_energy_and_motion": "Al 73%, Co 24%"}, {"frequency_cm-1": 371, "symmetry": "E", "area_percent_of_strongest": 8, "kinetic_energy_and_motion": "Al 50%, Co 35%"}, {"frequency_cm-1": 378, "symmetry": "E", "area_percent_of_strongest": 56, "kinetic_energy_and_motion": "O 90%"}, {"frequency_cm-1": 393, "symmetry": "A", "area_percent_of_strongest": 2, "kinetic_energy_and_motion": "Al 75%, Co 16%"}, {"frequency_cm-1": 413, "symmetry": "E", "area_percent_of_strongest": 8, "kinetic_energy_and_motion": "Al 75%"}, {"frequency_cm-1": 429, "symmetry": "A", "area_percent_of_strongest": 15, "kinetic_energy_and_motion": "O 71%, Co 15%"}, {"frequency_cm-1": 445, "symmetry": "E", "area_percent_of_strongest": 5, "kinetic_energy_and_motion": "O 68%, Al 29%"}, {"frequency_cm-1": 491, "symmetry": "E", "area_percent_of_strongest": 45, "kinetic_energy_and_motion": "O 57%, Al 33%"}, {"frequency_cm-1": 527, "symmetry": "A", "area_percent_of_strongest": 23, "kinetic_energy_and_motion": "O 85%"}, {"frequency_cm-1": 552, "symmetry": "A", "area_percent_of_strongest": 9, "kinetic_energy_and_motion": "Al 60%, O 36%; stretches Al–O"}, {"frequency_cm-1": 558, "symmetry": "E", "area_percent_of_strongest": 40, "kinetic_energy_and_motion": "O 58%, Al 40%"}, {"frequency_cm-1": 590, "symmetry": "E", "area_percent_of_strongest": 14, "kinetic_energy_and_motion": "O 75%, Al 15%; stretches Al–O and Co–O"}, {"frequency_cm-1": 595, "symmetry": "A", "area_percent_of_strongest": 3, "kinetic_energy_and_motion": "O 62%, Al 24%; stretches Al–O and Co–O"}, {"frequency_cm-1": 635, "symmetry": "A", "area_percent_of_strongest": 45, "kinetic_energy_and_motion": "O 96%; stretches Al–O"}, {"frequency_cm-1": 654, "symmetry": "E", "area_percent_of_strongest": 67, "kinetic_energy_and_motion": "O 90%; stretches Al–O"}, {"frequency_cm-1": 688, "symmetry": "A", "area_percent_of_strongest": 100, "kinetic_energy_and_motion": "O 99%"}, {"frequency_cm-1": 732, "symmetry": "E", "area_percent_of_strongest": 24, "kinetic_energy_and_motion": "O 95%; stretches Al–O"}, {"frequency_cm-1": 750, "symmetry": "A", "area_percent_of_strongest": 61, "kinetic_energy_and_motion": "O 98%; stretches Al–O"}], "optical_modes_by_where_symmetry_allows_them": {"Raman and infrared": "9A + 9E"}, "mean_electronic_permittivity": 4.02}, "structure": {"cell": {"a": 4.764, "c": 12.998}, "sites": [["Co", "3a", 0, 0, 0], ["Al", "3a", 0, 0, 0.199], ["Al", "3a", 0, 0, 0.4934], ["Al", "3a", 0, 0, 0.6947], ["O", "9b", 0.0267, 0.6692, 0.7626], ["O", "9b", 0.0315, 0.3612, 0.2616]], "relaxed_in": "r²SCAN+U (U = 2.3 eV on Co)", "starting_structure": "a calculated one, made by putting other elements into a structure from the Materials Project or the Crystallography Open Database and relaxing it with the learned potential PET-OMat"}, "ground_state": {"method": "r²SCAN+U", "program": "dft", "energy_above_hull_meV_per_atom": 23, "magnetic_order": "none"}, "notes_on_the_results": {"notes": ["The line at 654 cm⁻¹ is 67% as strong as the strongest, so the calculation's error could make them change places.", "In the vibration at 688 cm⁻¹, with the largest move of an atom taken as 0.1 Å, the first-order changes of length include −0.06 to +0.08 Å for Al–O (1.84 to 1.99 Å long, and changing most at 1.96) and −0.05 Å for Co–O (1.92 Å long).", "For the three strongest lines, the sites with at least 15% of the kinetic energy are: O2 (75%) and O1 (24%) in the A line at 688 cm⁻¹; O1 (53%) and O2 (36%) in the E line at 654 cm⁻¹; O2 (50%) and O1 (48%) in the A line at 750 cm⁻¹. An element's sites are numbered in the structure's order.", "With a least direct gap of only 2.47 eV in r²SCAN, the Raman strengths are rough, and in our test a gap of 1.2 eV gave ZnO the wrong strongest line. They grow fast as a gap narrows, so any error in the gap shows in them, and a laser of 2.33 eV that is near the real gap, or above it, gives other strengths, by resonance.", "Polar modes are given at their transverse frequencies, with only the Raman area that is scattered within about 15 cm⁻¹ of those. Their longitudinal and oblique waves scatter at other frequencies, up to 844 cm⁻¹, and are left out of the lines, the total and the shares."]}, "run_times": {"this_property": ["r²SCAN+U DFPT Γ-point phonons, permittivity and Born charges with their ground state (10 atoms, 100 k-points, further k-points of its own for the field's response): 19 s on 16 vCPUs (AMD EPYC).", "r²SCAN DFPT Raman tensors and χ⁽²⁾ with their ground state (10 atoms, 4×4×4 k-mesh, further k-points of its own for the field's response): 41 s on 16 vCPUs (Intel Xeon).", "r²SCAN single point, 2 runs (10 atoms): 5 s (100 k-points) and 10 s (448 k-points) on 4 vCPUs (AMD EPYC).", "r²SCAN single point with band energies, 3 runs (10 atoms, 448 k-points): from 19 s (bands at 53 k-points) to 36 s (bands at 146 k-points) on 4 vCPUs (Intel Xeon), summing to 74 s.", "Together these used 22 vCPU-minutes."]}}